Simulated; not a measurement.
{"material": "amorphous Si₀.₈Be₀.₂O₁.₈ on GaAs", "family": "amorphous insulators on silicon, germanium and other cubic channels", "design": {"channel": "GaAs", "host": "Si", "guest": "Be", "share": 0.2, "nitrogen": 0}, "what": "one periodic stack of amorphous Si₀.₈Be₀.₂O₁.₈ and GaAs(001), with two interfaces", "formula": "Be11Ga48As40O111Si44", "method": "A stack is periodic, with two abrupt interfaces on GaAs(001), and has no native oxide, interlayer, hydrogen or fixed charge. Both of the channel's faces end in Ga. The insulator has just enough extra anions to take the electrons of the faces' cut bonds. The insulator was melted and quenched between the faces by the learned potential PET-MAD, with every mass set to 25 u, under restraints that keep the channel whole, its back bonds free of anions, the anions apart and the film unpolarised. Then r²SCAN relaxed it for up to about eight steps at one k-point, with the channel's inner planes held, and lined up the two sides by the potentials at their atoms. The insulator's edges are medians over 6 cells of the glass alone, which PET-MAD quenched and r²SCAN relaxed. They are from PBE0 with 1/ε∞ of exact exchange, in one snapshot of PET-MAD's zero-point and 300 K vibrations. The channel's edges are HSE06's at r²SCAN's lattice, with the valence edge raised as spin–orbit coupling raises r²SCAN's. The code is our DFT code, but for the channel's lattice and spin–orbit shift and the glass's ε∞, which are VASP's.", "check_against_measurements": {"summary": "This method failed its check, against internal photoemission from one group on 12 channels and photoemission from seven groups on silicon. Between channels, a change in the insulator's conduction edge over the channel's valence edge was 0.68 eV off (root mean square), where 0.5 was allowed and predicting no change gives 0.70. A change of insulator was 0.69 eV off for electrons, against 0.64, and 0.87 for holes, against 0.92. Without silica, both were about twice as far off as predicting no change. Against internal photoemission, the conduction edges of insulators other than silica lay 0.5 eV too low on silicon, on average, and 0.5 eV too high on germanium. Barriers for holes were 0.7 eV too high on average, and Al₂O₃'s and HfO₂'s on silicon 0.9 to 2.3 eV too high. Nine of the alloy channels weren't compared, SiGe among them. The channel's gap, which the barrier for electrons subtracts, is unchecked, as are the density, the permittivity and the bonds.", "properties": {}}, "caveats": ["The potential feels no long-range field, and it sets where the ions near the interface end up, and so the interface's dipole. Melting eight pairs again in r²SCAN moved their mean barriers by up to 0.7 eV, and the standard errors leave that out.", "A stack has a gap if r²SCAN gives it over 0.3 eV at its one k-point. The others are averaged in, and the mean is unsound if they are the majority.", "By our own rule, a cell is partly crystallised if its cations' strongest Bragg peak is over half a perfect crystal's. Glassy ones have 0.15 to 0.4 of it, and some lie between.", "The hybrid's gaps of these glasses can miss those of real films by about 2 eV either way. Silica's is 9.9 eV against a measured 8.9 (Afanas'ev and Stesmans, 2000)."], "this_stack": {"electron_barrier_ev": 3.964, "hole_barrier_ev": 4.093, "r2scan_gap_at_one_k_point_ev": 1.58}, "mean_of_all_stacks": {"electron_barrier_ev": 4.207, "hole_barrier_ev": 3.854, "percent_with_a_gap": 90.0}, "partly_crystallised": false, "strongest_bragg_peak_of_the_cations": 0.213, "mean_atom_of_the_channel_faces": {"bonds_to_insulator_anions": 1.875, "bonds_to_insulator_cations": 0.188, "bonds_along_the_face": 0.0, "share_with_under_four_bonds": 0.125}, "largest_force_left_ev_angstrom": 0.178, "quench_ps": 13.8, "structure_from_learned_potential": {"lattice_angstrom": [[11.336, 0.0, 0.0], [0.0, 11.336, 0.0], [0.0, 0.0, 35.289]], "sites_fractional": [["Ga", 0.0618, 0.031, 0.4067], ["Ga", 0.2821, 0.2232, 0.4104], ["Ga", 0.9817, 0.4663, 0.412], ["Ga", 0.2469, 0.7542, 0.3923], ["Ga", 0.46, 0.949, 0.4067], ["Ga", 0.7492, 0.2484, 0.4042], ["Ga", 0.4814, 0.5048, 0.3887], ["Ga", 0.7241, 0.7058, 0.3959], ["As", 0.137, 0.3683, 0.3702], ["As", 0.3883, 0.1115, 0.3628], ["As", 0.1191, 0.8831, 0.3567], ["As", 0.3647, 0.6313, 0.3522], ["As", 0.6286, 0.3764, 0.3605], ["As", 0.8817, 0.118, 0.3682], ["As", 0.6203, 0.8663, 0.3631], ["As", 0.8865, 0.6112, 0.3645], ["Ga", 0.003, 0.2502, 0.326], ["Ga", 0.2526, 0.0019, 0.3204], ["Ga", 0.9972, 0.7486, 0.3211], ["Ga", 0.2345, 0.4902, 0.3211], ["Ga", 0.5033, 0.247, 0.3218], ["Ga", 0.7537, 0.9989, 0.324], ["Ga", 0.505, 0.7544, 0.3179], ["Ga", 0.7533, 0.5025, 0.3209], ["As", 0.125, 0.125, 0.2811], ["As", 0.375, 0.375, 0.2811], ["As", 0.125, 0.625, 0.2811], ["As", 0.375, 0.875, 0.2811], ["As", 0.625, 0.125, 0.2811], ["As", 0.875, 0.375, 0.2811], ["As", 0.625, 0.625, 0.2811], ["As", 0.875, 0.875, 0.2811], ["Ga", 0.0, 0.0, 0.2409], ["Ga", 0.25, 0.25, 0.2409], ["Ga", 0.0, 0.5, 0.2409], ["Ga", 0.25, 0.75, 0.2409], ["Ga", 0.5, 0.0, 0.2409], ["Ga", 0.75, 0.25, 0.2409], ["Ga", 0.5, 0.5, 0.2409], ["Ga", 0.75, 0.75, 0.2409], ["As", 0.125, 0.375, 0.2008], ["As", 0.375, 0.125, 0.2008], ["As", 0.125, 0.875, 0.2008], ["As", 0.375, 0.625, 0.2008], ["As", 0.625, 0.375, 0.2008], ["As", 0.875, 0.125, 0.2008], ["As", 0.625, 0.875, 0.2008], ["As", 0.875, 0.625, 0.2008], ["Ga", 0.0, 0.25, 0.1606], ["Ga", 0.25, 0.0, 0.1606], ["Ga", 0.0, 0.75, 0.1606], ["Ga", 0.25, 0.5, 0.1606], ["Ga", 0.5, 0.25, 0.1606], ["Ga", 0.75, 0.0, 0.1606], ["Ga", 0.5, 0.75, 0.1606], ["Ga", 0.75, 0.5, 0.1606], ["As", 0.125, 0.125, 0.1205], ["As", 0.375, 0.375, 0.1205], ["As", 0.125, 0.625, 0.1205], ["As", 0.375, 0.875, 0.1205], ["As", 0.625, 0.125, 0.1205], ["As", 0.875, 0.375, 0.1205], ["As", 0.625, 0.625, 0.1205], ["As", 0.875, 0.875, 0.1205], ["Ga", 0.0015, 0.0023, 0.0826], ["Ga", 0.2474, 0.2574, 0.08], ["Ga", 0.9996, 0.508, 0.0795], ["Ga", 0.2493, 0.7512, 0.0788], ["Ga", 0.4893, 0.0094, 0.0836], ["Ga", 0.7437, 0.2553, 0.0819], ["Ga", 0.495, 0.5053, 0.0773], ["Ga", 0.7471, 0.7513, 0.0816], ["As", 0.1437, 0.4022, 0.0382], ["As", 0.3766, 0.1344, 0.0416], ["As", 0.1127, 0.8771, 0.0412], ["As", 0.383, 0.6484, 0.0339], ["As", 0.6157, 0.3652, 0.04], ["As", 0.8813, 0.1345, 0.0437], ["As", 0.6204, 0.888, 0.0482], ["As", 0.873, 0.6382, 0.0389], ["Ga", 0.9817, 0.2966, 0.0149], ["Ga", 0.2528, 0.9994, 0.008], ["Ga", 0.9595, 0.7968, 0.9972], ["Ga", 0.2563, 0.5466, 0.9885], ["Ga", 0.5286, 0.2108, 0.996], ["Ga", 0.7374, 0.0182, 0.0103], ["Ga", 0.5025, 0.8075, 0.9975], ["Ga", 0.7527, 0.4895, 0.0077], ["Si", 0.5634, 0.6822, 0.5319], ["O", 0.587, 0.5872, 0.4987], ["Si", 0.9007, 0.3943, 0.9381], ["O", 0.5934, 0.8834, 0.7838], ["O", 0.9856, 0.4464, 0.7419], ["O", 0.0331, 0.805, 0.9527], ["O", 0.3752, 0.4249, 0.6836], ["O", 0.7975, 0.7058, 0.944], ["Si", 0.5799, 0.5338, 0.4573], ["Si", 0.1962, 0.8578, 0.4536], ["O", 0.2352, 0.8768, 0.4962], ["Be", 0.3261, 0.7808, 0.8815], ["Si", 0.418, 0.2014, 0.6125], ["Si", 0.1224, 0.7254, 0.9283], ["Si", 0.5037, 0.4778, 0.8056], ["O", 0.5407, 0.1353, 0.6263], ["O", 0.3753, 0.8991, 0.9795], ["Si", 0.4506, 0.4437, 0.6462], ["Si", 0.2005, 0.8833, 0.6792], ["Si", 0.9025, 0.3773, 0.7105], ["O", 0.1558, 0.4542, 0.6626], ["O", 0.008, 0.245, 0.4917], ["Si", 0.8826, 0.3044, 0.4794], ["O", 0.2457, 0.2988, 0.919], ["O", 0.5423, 0.8694, 0.4425], ["O", 0.4032, 0.5621, 0.6239], ["O", 0.2265, 0.548, 0.7261], ["O", 0.773, 0.9039, 0.9097], ["Si", 0.4651, 0.0479, 0.8763], ["O", 0.3102, 0.7108, 0.7757], ["O", 0.2664, 0.8047, 0.7091], ["O", 0.0333, 0.4666, 0.6001], ["Si", 0.9943, 0.7685, 0.6391], ["Si", 0.7985, 0.7664, 0.5236], ["O", 0.5943, 0.0314, 0.8935], ["Si", 0.7329, 0.5857, 0.9299], ["O", 0.0059, 0.6334, 0.6503], ["O", 0.874, 0.3352, 0.4328], ["O", 0.7841, 0.2048, 0.4863], ["O", 0.0666, 0.8059, 0.6012], ["O", 0.228, 0.9455, 0.5678], ["Si", 0.9505, 0.7904, 0.7826], ["O", 0.0806, 0.2731, 0.8627], ["O", 0.6699, 0.5256, 0.9658], ["O", 0.7349, 0.9652, 0.8363], ["Si", 0.0348, 0.4924, 0.6455], ["O", 0.5186, 0.0994, 0.7696], ["Si", 0.0623, 0.1893, 0.5306], ["Si", 0.1182, 0.4431, 0.5638], ["Si", 0.698, 0.8473, 0.8135], ["O", 0.9783, 0.223, 0.7964], ["O", 0.8089, 0.1147, 0.8831], ["O", 0.7616, 0.2687, 0.7801], ["Be", 0.9545, 0.911, 0.7066], ["Si", 0.0241, 0.5231, 0.7772], ["Si", 0.505, 0.3063, 0.8699], ["O", 0.363, 0.9095, 0.7766], ["O", 0.8645, 0.4274, 0.5024], ["Si", 0.1386, 0.3566, 0.8957], ["O", 0.1649, 0.5428, 0.7945], ["Si", 0.521, 0.1691, 0.7293], ["Si", 0.3022, 0.9323, 0.9397], ["Si", 0.4856, 0.9754, 0.7899], ["O", 0.6641, 0.9455, 0.6481], ["O", 0.2548, 0.8032, 0.8453], ["O", 0.3913, 0.494, 0.7784], ["O", 0.3997, 0.2691, 0.4442], ["O", 0.9266, 0.4235, 0.6684], ["O", 0.1598, 0.6128, 0.954], ["O", 0.5589, 0.2116, 0.5003], ["Si", 0.6084, 0.8739, 0.4822], ["Si", 0.5368, 0.2643, 0.4572], ["Si", 0.8467, 0.0244, 0.5615], ["O", 0.0743, 0.9294, 0.4462], ["O", 0.5258, 0.8108, 0.5144], ["O", 0.8487, 0.5093, 0.9179], ["Si", 0.3469, 0.5934, 0.5832], ["O", 0.7343, 0.801, 0.4831], ["Si", 0.7776, 0.2517, 0.8854], ["Be", 0.1941, 0.9622, 0.5242], ["Be", 0.1285, 0.4998, 0.8362], ["O", 0.61, 0.1114, 0.6985], ["O", 0.618, 0.1871, 0.4277], ["O", 0.2547, 0.8694, 0.6373], ["O", 0.6424, 0.2843, 0.8785], ["O", 0.8958, 0.6656, 0.5142], ["O", 0.3552, 0.442, 0.9683], ["O", 0.2539, 0.4904, 0.5696], ["O", 0.0647, 0.5142, 0.5278], ["O", 0.4496, 0.3949, 0.9009], ["O", 0.8098, 0.7934, 0.7931], ["O", 0.0034, 0.4492, 0.8187], ["Si", 0.5671, 0.042, 0.6599], ["O", 0.0374, 0.8166, 0.8171], ["Si", 0.8083, 0.9417, 0.6449], ["O", 0.6041, 0.3927, 0.4587], ["O", 0.3074, 0.8956, 0.4211], ["O", 0.0567, 0.8492, 0.675], ["O", 0.0373, 0.3751, 0.9287], ["O", 0.2508, 0.8072, 0.9219], ["O", 0.2722, 0.7153, 0.5827], ["O", 0.1495, 0.1512, 0.4248], ["Si", 0.3334, 0.0897, 0.6811], ["O", 0.4322, 0.1843, 0.8723], ["O", 0.8572, 0.3239, 0.8559], ["O", 0.9068, 0.2436, 0.7224], ["O", 0.6449, 0.7617, 0.8455], ["O", 0.2078, 0.0204, 0.9583], ["Be", 0.115, 0.7802, 0.8495], ["O", 0.6435, 0.11, 0.983], ["O", 0.6757, 0.5959, 0.4289], ["O", 0.2127, 0.0215, 0.6919], ["O", 0.4526, 0.5471, 0.4367], ["O", 0.6038, 0.8237, 0.9578], ["O", 0.6458, 0.0074, 0.4899], ["O", 0.4599, 0.9906, 0.8346], ["O", 0.7302, 0.1009, 0.5489], ["O", 0.1859, 0.7221, 0.4386], ["O", 0.4487, 0.7378, 0.8867], ["Si", 0.2809, 0.5733, 0.7656], ["O", 0.5747, 0.3064, 0.7323], ["Si", 0.5564, 0.6732, 0.867], ["O", 0.4407, 0.3408, 0.6137], ["O", 0.3158, 0.1695, 0.6442], ["O", 0.1092, 0.3, 0.556], ["Si", 0.7268, 0.0007, 0.8801], ["Si", 0.2077, 0.8331, 0.5959], ["Si", 0.9775, 0.3045, 0.8321], ["O", 0.7547, 0.4175, 0.7198], ["O", 0.4614, 0.6231, 0.5568], ["O", 0.9626, 0.1021, 0.5494], ["O", 0.4879, 0.3542, 0.8275], ["O", 0.3727, 0.9818, 0.9038], ["O", 0.6942, 0.7088, 0.5505], ["O", 0.5071, 0.5841, 0.835], ["Be", 0.8853, 0.2259, 0.7652], ["O", 0.3851, 0.1707, 0.7156], ["O", 0.6267, 0.469, 0.7818], ["O", 0.8901, 0.4002, 0.9854], ["O", 0.9654, 0.6476, 0.7735], ["O", 0.8169, 0.2847, 0.9284], ["Be", 0.6379, 0.3973, 0.6936], ["O", 0.8579, 0.8071, 0.6368], ["O", 0.5878, 0.4473, 0.6599], ["Be", 0.3231, 0.8138, 0.7458], ["O", 0.6395, 0.6015, 0.8965], ["Be", 0.3058, 0.8114, 0.8062], ["O", 0.8452, 0.0161, 0.6072], ["Si", 0.9554, 0.5419, 0.4997], ["Si", 0.6849, 0.3611, 0.7587], ["Si", 0.6773, 0.1334, 0.5074], ["O", 0.4382, 0.9907, 0.6731], ["Be", 0.2662, 0.0837, 0.5626], ["O", 0.8479, 0.8902, 0.5426], ["Be", 0.2535, 0.4739, 0.6904], ["O", 0.8667, 0.9809, 0.6839], ["O", 0.1778, 0.4738, 0.8734], ["Si", 0.3717, 0.3434, 0.9364], ["O", 0.9973, 0.5453, 0.4559], ["O", 0.4408, 0.233, 0.9545], ["Si", 0.7411, 0.8352, 0.9479], ["O", 0.8206, 0.8947, 0.9834], ["O", 0.9725, 0.8686, 0.746], ["O", 0.0827, 0.7101, 0.8855], ["O", 0.3693, 0.1525, 0.5734], ["O", 0.1783, 0.1028, 0.5266]]}, "structure_after_r2scan": {"lattice_angstrom": [[11.336, 0.0, 0.0], [0.0, 11.336, 0.0], [0.0, 0.0, 35.289]], "sites_fractional": [["Ga", 0.0554, 0.0279, 0.4048], ["Ga", 0.2758, 0.2224, 0.4098], ["Ga", 0.9775, 0.4611, 0.412], ["Ga", 0.244, 0.7539, 0.3895], ["Ga", 0.4527, 0.9438, 0.4068], ["Ga", 0.7438, 0.2462, 0.4032], ["Ga", 0.4909, 0.5125, 0.3881], ["Ga", 0.7144, 0.7054, 0.3947], ["As", 0.1354, 0.3688, 0.3705], ["As", 0.3846, 0.1087, 0.3631], ["As", 0.1166, 0.8835, 0.3547], ["As", 0.3683, 0.633, 0.3519], ["As", 0.6257, 0.3725, 0.3595], ["As", 0.8789, 0.1172, 0.3678], ["As", 0.6185, 0.8701, 0.3627], ["As", 0.881, 0.6089, 0.3655], ["Ga", 0.0024, 0.2498, 0.3262], ["Ga", 0.2528, 0.0022, 0.3199], ["Ga", 0.994, 0.7458, 0.3212], ["Ga", 0.2361, 0.4906, 0.3216], ["Ga", 0.4998, 0.2436, 0.3219], ["Ga", 0.7536, 0.9999, 0.3236], ["Ga", 0.5057, 0.7557, 0.3177], ["Ga", 0.7506, 0.4996, 0.3209], ["As", 0.125, 0.125, 0.2811], ["As", 0.375, 0.375, 0.2811], ["As", 0.125, 0.625, 0.2811], ["As", 0.375, 0.875, 0.2811], ["As", 0.625, 0.125, 0.2811], ["As", 0.875, 0.375, 0.2811], ["As", 0.625, 0.625, 0.2811], ["As", 0.875, 0.875, 0.2811], ["Ga", 0.0, 0.0, 0.2409], ["Ga", 0.25, 0.25, 0.2409], ["Ga", 0.0, 0.5, 0.2409], ["Ga", 0.25, 0.75, 0.2409], ["Ga", 0.5, 0.0, 0.2409], ["Ga", 0.75, 0.25, 0.2409], ["Ga", 0.5, 0.5, 0.2409], ["Ga", 0.75, 0.75, 0.2409], ["As", 0.125, 0.375, 0.2008], ["As", 0.375, 0.125, 0.2008], ["As", 0.125, 0.875, 0.2008], ["As", 0.375, 0.625, 0.2008], ["As", 0.625, 0.375, 0.2008], ["As", 0.875, 0.125, 0.2008], ["As", 0.625, 0.875, 0.2008], ["As", 0.875, 0.625, 0.2008], ["Ga", 0.0, 0.25, 0.1606], ["Ga", 0.25, 0.0, 0.1606], ["Ga", 0.0, 0.75, 0.1606], ["Ga", 0.25, 0.5, 0.1606], ["Ga", 0.5, 0.25, 0.1606], ["Ga", 0.75, 0.0, 0.1606], ["Ga", 0.5, 0.75, 0.1606], ["Ga", 0.75, 0.5, 0.1606], ["As", 0.125, 0.125, 0.1205], ["As", 0.375, 0.375, 0.1205], ["As", 0.125, 0.625, 0.1205], ["As", 0.375, 0.875, 0.1205], ["As", 0.625, 0.125, 0.1205], ["As", 0.875, 0.375, 0.1205], ["As", 0.625, 0.625, 0.1205], ["As", 0.875, 0.875, 0.1205], ["Ga", 0.0035, 1.0, 0.082], ["Ga", 0.2501, 0.2544, 0.0796], ["Ga", 0.9994, 0.507, 0.0793], ["Ga", 0.2514, 0.7485, 0.0782], ["Ga", 0.492, 0.0063, 0.0828], ["Ga", 0.7456, 0.253, 0.0814], ["Ga", 0.4968, 0.5021, 0.077], ["Ga", 0.7497, 0.7485, 0.0812], ["As", 0.1449, 0.3997, 0.0381], ["As", 0.3778, 0.1297, 0.0399], ["As", 0.1144, 0.8735, 0.0399], ["As", 0.3848, 0.6419, 0.0329], ["As", 0.6149, 0.3588, 0.0388], ["As", 0.8816, 0.1302, 0.0426], ["As", 0.623, 0.8838, 0.0469], ["As", 0.8728, 0.6335, 0.0375], ["Ga", 0.9842, 0.2923, 0.0146], ["Ga", 0.2556, 0.9931, 0.0057], ["Ga", 0.963, 0.79, 0.9957], ["Ga", 0.2575, 0.5325, 0.9883], ["Ga", 0.5311, 0.2018, 0.994], ["Ga", 0.7405, 0.0123, 0.0081], ["Ga", 0.5054, 0.7997, 0.9964], ["Ga", 0.752, 0.4832, 0.0065], ["Si", 0.5565, 0.6761, 0.5293], ["O", 0.583, 0.5916, 0.4932], ["Si", 0.9056, 0.386, 0.9378], ["O", 0.5995, 0.8755, 0.7808], ["O", 0.982, 0.429, 0.7403], ["O", 0.039, 0.792, 0.9516], ["O", 0.3782, 0.4039, 0.6794], ["O", 0.8015, 0.6941, 0.9439], ["Si", 0.5561, 0.5224, 0.4556], ["Si", 0.1823, 0.8467, 0.4514], ["O", 0.2139, 0.8542, 0.495], ["Be", 0.3306, 0.7685, 0.88], ["Si", 0.4109, 0.1744, 0.6087], ["Si", 0.1278, 0.7119, 0.9272], ["Si", 0.5084, 0.4611, 0.8045], ["O", 0.5319, 0.1042, 0.6216], ["O", 0.3787, 0.8909, 0.9777], ["Si", 0.4533, 0.4176, 0.6417], ["Si", 0.1962, 0.8624, 0.6778], ["Si", 0.9034, 0.3551, 0.709], ["O", 0.1606, 0.4469, 0.6592], ["O", 0.0017, 0.2324, 0.4904], ["Si", 0.8777, 0.296, 0.4788], ["O", 0.2455, 0.2797, 0.9176], ["O", 0.5374, 0.8602, 0.4412], ["O", 0.4114, 0.5374, 0.6189], ["O", 0.2345, 0.524, 0.7243], ["O", 0.7742, 0.8862, 0.9072], ["Si", 0.4657, 0.0328, 0.8734], ["O", 0.3095, 0.689, 0.7738], ["O", 0.2638, 0.7829, 0.7071], ["O", 0.0315, 0.4503, 0.5984], ["Si", 0.9888, 0.7475, 0.6376], ["Si", 0.7921, 0.757, 0.5227], ["O", 0.5949, 0.0133, 0.8901], ["Si", 0.7379, 0.5753, 0.9282], ["O", 0.9949, 0.6125, 0.6495], ["O", 0.8698, 0.3294, 0.4325], ["O", 0.7779, 0.1979, 0.4857], ["O", 0.0629, 0.7798, 0.5997], ["O", 0.2166, 0.9243, 0.566], ["Si", 0.9545, 0.7728, 0.7811], ["O", 0.0733, 0.2552, 0.8632], ["O", 0.6723, 0.5134, 0.9633], ["O", 0.7416, 0.9543, 0.8343], ["Si", 0.0346, 0.4745, 0.6439], ["O", 0.5127, 0.0837, 0.7654], ["Si", 0.0543, 0.175, 0.5293], ["Si", 0.1153, 0.4279, 0.5619], ["Si", 0.7024, 0.8382, 0.8109], ["O", 0.9719, 0.2027, 0.7965], ["O", 0.8085, 0.1012, 0.8838], ["O", 0.7564, 0.2492, 0.7772], ["Be", 0.9541, 0.8901, 0.705], ["Si", 0.0205, 0.5034, 0.7761], ["Si", 0.5071, 0.2918, 0.8701], ["O", 0.3672, 0.8864, 0.7736], ["O", 0.8602, 0.4179, 0.5024], ["Si", 0.1387, 0.3397, 0.8947], ["O", 0.1626, 0.5206, 0.7921], ["Si", 0.5152, 0.1535, 0.7254], ["Si", 0.3051, 0.9208, 0.9379], ["Si", 0.4858, 0.9598, 0.7869], ["O", 0.6597, 0.9231, 0.6472], ["O", 0.2596, 0.7865, 0.8433], ["O", 0.3901, 0.4723, 0.7794], ["O", 0.3939, 0.2551, 0.4445], ["O", 0.933, 0.3972, 0.6668], ["O", 0.1664, 0.5991, 0.9523], ["O", 0.5535, 0.2017, 0.4995], ["Si", 0.6049, 0.8671, 0.4808], ["Si", 0.5311, 0.2558, 0.4566], ["Si", 0.8376, 0.0141, 0.5613], ["O", 0.0646, 0.9246, 0.4439], ["O", 0.5216, 0.8078, 0.5137], ["O", 0.8531, 0.4982, 0.9161], ["Si", 0.3462, 0.5743, 0.5803], ["O", 0.7298, 0.7912, 0.4817], ["Si", 0.7779, 0.2383, 0.8866], ["Be", 0.1768, 0.9406, 0.5232], ["Be", 0.129, 0.4763, 0.8338], ["O", 0.6033, 0.0976, 0.694], ["O", 0.6132, 0.1826, 0.4263], ["O", 0.2493, 0.8521, 0.6357], ["O", 0.6416, 0.2701, 0.8824], ["O", 0.891, 0.6566, 0.5147], ["O", 0.3527, 0.4252, 0.9675], ["O", 0.2518, 0.4729, 0.5668], ["O", 0.0615, 0.5023, 0.5266], ["O", 0.4447, 0.3819, 0.8991], ["O", 0.8135, 0.7839, 0.7901], ["O", 0.0021, 0.4284, 0.8173], ["Si", 0.5607, 0.0194, 0.6572], ["O", 0.0419, 0.797, 0.8155], ["Si", 0.8039, 0.9229, 0.644], ["O", 0.5968, 0.3861, 0.4586], ["O", 0.2999, 0.8894, 0.4214], ["O", 0.0526, 0.8281, 0.673], ["O", 0.0419, 0.367, 0.9283], ["O", 0.2554, 0.7942, 0.9205], ["O", 0.2721, 0.6964, 0.5823], ["O", 0.1418, 0.1494, 0.422], ["Si", 0.3275, 0.0686, 0.6787], ["O", 0.434, 0.1696, 0.8701], ["O", 0.8499, 0.3086, 0.8544], ["O", 0.9093, 0.2224, 0.7218], ["O", 0.646, 0.7515, 0.8417], ["O", 0.2109, 0.0104, 0.9557], ["Be", 0.1203, 0.7637, 0.8481], ["O", 0.6468, 0.1027, 0.9801], ["O", 0.6301, 0.5881, 0.419], ["O", 0.2074, 0.0007, 0.6905], ["O", 0.4276, 0.5198, 0.4361], ["O", 0.6076, 0.8134, 0.9568], ["O", 0.646, 0.0003, 0.4869], ["O", 0.459, 0.9778, 0.8312], ["O", 0.721, 0.0897, 0.5484], ["O", 0.1714, 0.7147, 0.4334], ["O", 0.4532, 0.7232, 0.8841], ["Si", 0.2815, 0.5506, 0.7645], ["O", 0.5721, 0.2895, 0.7284], ["Si", 0.5623, 0.6614, 0.8645], ["O", 0.4364, 0.3132, 0.6101], ["O", 0.3088, 0.142, 0.6404], ["O", 0.1062, 0.2851, 0.5537], ["Si", 0.7293, 0.9861, 0.8785], ["Si", 0.2026, 0.8119, 0.5947], ["Si", 0.9719, 0.2855, 0.832], ["O", 0.7545, 0.3941, 0.7162], ["O", 0.4541, 0.6087, 0.5516], ["O", 0.9522, 0.0931, 0.549], ["O", 0.5024, 0.3384, 0.827], ["O", 0.374, 0.9652, 0.9008], ["O", 0.6864, 0.698, 0.5487], ["O", 0.5158, 0.5697, 0.8326], ["Be", 0.8822, 0.2061, 0.7644], ["O", 0.3794, 0.1557, 0.7115], ["O", 0.6251, 0.4532, 0.7773], ["O", 0.8932, 0.3958, 0.9848], ["O", 0.9629, 0.6285, 0.773], ["O", 0.8253, 0.2735, 0.9283], ["Be", 0.6373, 0.3722, 0.6899], ["O", 0.854, 0.7898, 0.6342], ["O", 0.5912, 0.4159, 0.6547], ["Be", 0.322, 0.791, 0.7437], ["O", 0.6494, 0.5937, 0.8936], ["Be", 0.3094, 0.7908, 0.8042], ["O", 0.8374, 0.0026, 0.6068], ["Si", 0.9501, 0.533, 0.4998], ["Si", 0.6823, 0.3426, 0.7554], ["Si", 0.6723, 0.1247, 0.5065], ["O", 0.433, 0.9693, 0.6721], ["Be", 0.2568, 0.0606, 0.5596], ["O", 0.8402, 0.8809, 0.5417], ["Be", 0.2588, 0.4562, 0.6874], ["O", 0.8637, 0.959, 0.683], ["O", 0.181, 0.4523, 0.8707], ["Si", 0.3699, 0.3283, 0.9351], ["O", 0.9872, 0.5415, 0.4558], ["O", 0.443, 0.2189, 0.9522], ["Si", 0.745, 0.8239, 0.9468], ["O", 0.8244, 0.8876, 0.9812], ["O", 0.9809, 0.847, 0.7438], ["O", 0.0883, 0.6952, 0.8843], ["O", 0.3612, 0.1285, 0.5694], ["O", 0.1649, 0.0816, 0.5249]]}, "definitions": "The barrier for holes is the channel's valence edge less the insulator's, and that for electrons is the insulator's conduction edge less the channel's. By our own rule, the glass's valence edge passes over one filled level for every 20 anions, which in oxides usually puts it 0.2 to 0.7 eV under the highest, and with nitrogen can put it further. Its conduction edge passes over up to as many empty levels that are spread over fewer than ten atoms.", "run_times": ["r²SCAN and HSE06 on the channel's crystal in our DFT code (8 atoms): 46 s on 16 vCPUs (Intel Xeon).", "melt, quench and vibrations of the glass with PET-MAD, 6 runs (126 atoms): 2,245 to 2,468 s each on 4 vCPUs (AMD EPYC).", "r²SCAN relaxation of the glass in our DFT code, 6 runs (126 atoms): 110 to 371 s each on 16 vCPUs (AMD EPYC).", "levels of the glass in our DFT code, once with HSE06 and twice with dielectric-dependent PBE0, 6 runs (126 atoms): 200 to 376 s each on 16 vCPUs (AMD EPYC, Intel Xeon).", "melt and quench of the insulator on the channel with PET-MAD, 10 runs (254 atoms): 1,290 to 2,238 s each on 16 vCPUs (AMD EPYC).", "r²SCAN relaxation of the stack in our DFT code, 10 runs (254 atoms): 212 to 750 s each on 16 vCPUs (AMD EPYC, Intel Xeon)."]}